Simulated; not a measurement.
{"formula": "HoCoO3", "space_group": "Pnma", "property": "each d shell's own U and V, and the gap and moments with them", "method": {"name": "linear response for U and V in r²SCAN, starting from the crystal as relaxed in r²SCAN+U (U = 2.3 eV on Co)", "program": "dft", "settings": {"element": "Co"}, "run_in": "r²SCAN+U+V", "as_run": ["The DFT code calculated U and V by linear response in r²SCAN, without spin and with no atom moved, and repeated that until they were self-consistent."], "by_quantity": ["band gap: r²SCAN with its own U and V"], "in_general": "U, the repulsion within a d shell, and V, that with the ligands' p shells, come from their occupations' response to shifted levels, self-consistently in r²SCAN, on the ground state's structure and magnetic order. A U belongs to its functional and orbitals, here the 2+ ions'. Gaps missed measured ones by 0.4 eV on average in chlorides, bromides and chalcogenides, and 1 in oxides. MnF₂'s is over 3 eV too narrow. The DFT code calculates the states, their responses and each U and V. Our own scripts take means, gaps and orbitals' shares from its outputs, and the middle of any V that it gives only as a range.", "caveats": ["U and V are calculated, but the orbitals on which they act were chosen here partly for giving gaps nearer to some measured ones, perhaps including this crystal's.", "Our PAW files hold the 4f electrons of Ho in the core, as those of a trivalent ion, so its 4f moments and levels are left out unless a method treats that shell by name."]}, "notes": ["The DFT code calculated U and V by linear response in r²SCAN, without spin and with no atom moved, and repeated that until they were self-consistent."], "values": {"mean_U_by_linear_response_in_r²SCAN_in_eV": 7.65, "mean_V_to_the_ligands_by_linear_response_in_r²SCAN_in_eV": 0.97, "band_gap_by_r²SCAN+U+V_in_eV": 3.11, "band_gap_by_r²SCAN+U_with_its_own_U_and_no_V_in_eV": 2.83, "largest_moment_of_an_atom_by_r²SCAN+U+V_in_μB": 0}, "structure": {"cell": {"a": 5.403, "b": 7.334, "c": 5.105}, "sites": [["Ho", "4c", 0.0714, 0.25, 0.4805], ["Co", "4a", 0, 0, 0], ["O", "4c", 0.4725, 0.25, 0.6], ["O", "8d", 0.1991, 0.5503, 0.6935]], "relaxed_in": "r²SCAN+U (U = 2.3 eV on Co)", "starting_structure": "a measured one from the Crystallography Open Database"}, "notes_on_the_results": {"notes": ["U: Co 7.65 eV. V: Co–O 1.00 eV at 1.91 Å and 0.93 to 0.98 eV at 1.94 Å.", "Raising the d levels of one Co atom drives electrons out of its shell at 0.214 per eV with the potential held, and at 0.0850 once the other electrons have responded. U is roughly the difference of those two rates' reciprocals.", "Occupations of the natural d orbitals, out of 1: Co, 7.10 electrons, 0.99 × 3, 0.28 × 2 of each spin.", "Band gap: U and V give 3.11 eV, the same U alone gives 2.83 eV, and plain r²SCAN gives 1.06 eV.", "Within 0.3 eV of the k-mesh's band edges, the valence band is 91% O p and 5% Co d, and the conduction band 84% Co d and 10% O p. Here d is counted on the 2+ ions' orbitals. So large a U sinks the filled d levels too far: the top came out mostly O p even in oxides whose real top is a 3d shell's, such as LiCoO₂, so this can't show whether the real top is d or p."]}, "run_times": {"this_calculation": ["r²SCAN+U+V self-consistent Hubbard parameters by DFPT with ground states and bands (20 atoms, 12 k-points, 4-point q-mesh): 3.5 min on 16 vCPUs (AMD EPYC)."]}}